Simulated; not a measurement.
{"formula": "Ni2Zn3", "space_group": "P4/mmm", "property": "plasma frequency and Fermi velocity", "method": {"name": "r²SCAN", "program": "The DFT code and BoltzTraP2 26.3.1", "known_error": "In our tests on 28 metals, its plasma frequencies missed the measured ones by 13% in the median and were mostly too high, most of all in the magnets Fe and FeSn, at 1.7 and 2.6 times the measured."}, "notes": ["BoltzTraP2 interpolated the bands from 1056 irreducible k-points. The sums over the Fermi surface are at 300 K, without spin–orbit coupling. The plasma frequency is Drude's, unscreened. All electrons are taken to have one mean free path λ, which isn't calculated. Correlations that make electrons heavier are left out."], "caution": "The crystal's structure or ground state is in some doubt; see the notes after the results.", "structure": {"cell": {"a": 2.875, "c": 14.571}, "sites": [["Ni", "2g", 0, 0, 0.2116], ["Ni", "2g", 0, 0, 0.4042], ["Zn", "1a", 0, 0, 0], ["Zn", "1d", 0.5, 0.5, 0.5], ["Zn", "2h", 0.5, 0.5, 0.1151], ["Zn", "2h", 0.5, 0.5, 0.3075]], "relaxed_in": "r²SCAN", "starting_structure": "a calculated one from the Alexandria database"}, "values": {"plasma_frequency_eV": 5.35, "rms_fermi_velocity_1e5_m_per_s": 5.52, "resistivity_times_mean_free_path_1e-16_ohm_m2": 10.4, "lowest_plasma_frequency_eV": 4.73, "highest_plasma_frequency_eV": 5.63, "resistivity_times_mean_free_path_along_best_axis_1e-16_ohm_m2": 8.93, "resistivity_times_mean_free_path_along_worst_axis_1e-16_ohm_m2": 15.7}, "ground_state": {"method": "r²SCAN", "program": "dft", "energy_above_hull_meV_per_atom": 39, "magnetic_order": "none"}, "notes_on_the_results": {"notes": ["The plasma frequency is 5.63 eV in the ab plane and 4.73 along c, with a root mean square of 5.35. On their own k-mesh, these sums have 0.43 states per eV and atom at the Fermi level.", "The resistivity times λ is 8.93 × 10⁻¹⁶ Ω m² in the ab plane and 15.7 along c, with a harmonic mean of 10.4.", "The remaining notes are on the crystal's structure and ground state.", "Started from a learned potential's guess instead, DFT relaxes the crystal into another form, with space group P4/mmm and 12.09 Å³ per atom, which is 6 meV per atom lower, and which the energy above the hull doesn't count."]}, "run_times": {"this_property": ["r²SCAN single point with band energies (10 atoms, 392 k-points, bands at 77 k-points): 15 s on 4 vCPUs (Intel Xeon).", "r²SCAN single point with band energies, 6 runs (10 atoms, 392 k-points): from 6 s (bands at 180 k-points) to 32 s (bands at 1,056 k-points) on 16 vCPUs, summing to 1.9 min.", "BoltzTraP2, band interpolation and Boltzmann transport, 4 runs (10 atoms, 8 bands): from 9 s (77 irreducible k-points) to 16 s (1,056 irreducible k-points) on 4 vCPUs (AMD EPYC), summing to 47 s.", "Together these used 35 vCPU-minutes."]}}